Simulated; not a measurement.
{"formula": "Sr3BiAlO6", "space_group": "P2_1/c", "property": "refractive index and optical absorption", "method": {"name": "r²SCAN by independent particles, moved to HSE06's gap, without excitons, local fields, phonons or spin–orbit coupling", "program": "dft", "known_error": "In our tests on 54 crystals with direct gaps over 1.2 eV, it missed the refractive index measured below the gap by 3% on average, while Abbe numbers were about a quarter too high, and absorption near the edge was often only half the measured."}, "notes": ["If p, d or f levels of Bi form a band edge, spin–orbit coupling mixes them, which can brighten a weak or forbidden transition, though not one that parity forbids, and can shrink the spread between polarisations.", "The onsets share the error of HSE06's gap. In our tests on 56 compounds of Tl, Pb or Bi, HSE06 without spin–orbit coupling missed the measured gap by 0.5 eV on average, and was usually too wide.", "Coordinates of k are in the reciprocal axes of the conventional cell.", "The remaining notes are on the crystal's structure and ground state.", "With spin–orbit coupling a gap in r²SCAN is usually too narrow, so it needn't be nearer the real one than the gap without."], "caution": "Some of these results are doubtful; see the notes after them.", "values": {"refractive_index_at_long_wavelengths": 1.98, "electronic_permittivity": 3.91, "refractive_index_at_589_nm": 2.03, "refractive_index_at_589_nm_by_polarisation": {"at 22° from c": 2.02, "along b": 2.03, "at 23° from a": 2.04}, "birefringence_at_long_wavelengths": 0.019, "birefringence_at_589_nm": 0.025, "abbe_number": 24, "onset_of_direct_absorption_at_1_per_μm_eV": 4.03, "onset_above_band_gap_eV": 0.95, "onset_of_direct_absorption_at_10_per_μm_eV": 4.26, "direct_absorption_at_589_nm_per_μm": 0, "efficiency_of_an_ideal_solar_cell_0.5_μm_thick_by_direct_absorption_percent": 0.0}, "structure": {"cell": {"a": 5.231, "b": 23.745, "c": 7.386, "beta": 134.68}, "sites": [["Sr", "4e", 0.2296, 0.1741, 0.2257], ["Sr", "4e", 0.2335, 0.1748, 0.7282], ["Sr", "4e", 0.2569, 0.5589, 0.2618], ["Bi", "4e", 0.2587, 0.5591, 0.7483], ["Al", "4e", 0.2685, 0.7397, 0.2721], ["O", "4e", 0.1585, 0.0628, 0.1522], ["O", "4e", 0.2309, 0.2496, 0.9775], ["O", "4e", 0.2662, 0.6605, 0.2693], ["O", "4e", 0.2687, 0.7497, 0.5223], ["O", "4e", 0.2804, 0.6464, 0.782], ["O", "4e", 0.3229, 0.0519, 0.7415]], "relaxed_in": "r²SCAN", "starting_structure": "a guess, made by putting other elements into another crystal's structure, and relaxing or resizing it with learned potentials"}, "ground_state": {"method": "r²SCAN", "program": "dft", "energy_above_hull_meV_per_atom": 0, "magnetic_order": "none"}, "notes_on_the_results": {"notes": ["Every transition is moved up by 0.84 eV, which makes the least direct gap 3.75 eV, as in HSE06. The band gap in HSE06 is 3.08 eV, and without phonons nothing is absorbed between the two.", "The transition across r²SCAN's least direct gap, at a point near k = (0.48, 0.17, −0.48), is forbidden or nearly so: its Kane energy 2|p|²/m is under 0.01 eV. The first transition at that point whose mean Kane energy is 1 eV or more lies 0.65 eV higher.", "Some polarisation reaches 1 per μm at 4.01 eV, and at 4.17 eV all of them do, a spread of 0.16 eV. The first polarisation lies perpendicular to the bc plane and the last along c, 88° apart.", "Up to 11 eV, the mean ε₂, smoothed by 0.1 eV, has a peak of 3.4 at 7.2 eV.", "Sunlight (AM1.5G) offers 1.4 mA/cm² above the band gap of 3.08 eV, of which a film 500 nm thick on a mirror, with no reflection at its front, absorbs 0.0 by direct transitions. With only the radiative loss of a perfect absorber with that gap, a film's efficiency would be 0.0%. With so indirect a gap a real film also absorbs with a phonon's help, as silicon does, and could be far more efficient.", "Spin–orbit coupling, which is left out, narrows the least direct gap by 0.29 eV, and may move the onsets by as much.", "The remaining notes are on the crystal's structure and ground state.", "The ground state's band edges weren't searched for again with spin–orbit coupling, so its gap with that may be too wide.", "Without spin–orbit coupling, a wide gap in r²SCAN of an oxide of Bi is typically within about 10% of the measured edge of absorption."]}, "run_times": {"this_property": ["HSE06 single point with band energies (44 atoms, 18 k-points, bands at 9 k-points): 53 s on 32 vCPUs (AMD EPYC).", "r²SCAN single point with independent-particle optics (44 atoms, 30 k-points, 365 bands, k·p interpolation between the k-points): 2.4 min on 16 vCPUs (AMD EPYC).", "r²SCAN single point with independent-particle optics (44 atoms, 30 k-points, 1 k-point for the optics, 130 empty bands): 39 s on 16 vCPUs (AMD EPYC).", "Together these used 78 vCPU-minutes."]}}